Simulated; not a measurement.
{"formula": "V3Pd2Pt3", "space_group": "Immm", "property": "magnetic moments under pressure", "method": {"name": "r²SCAN, from cells of slightly less and more volume with the shape and atoms relaxed, at 0 K", "program": "dft", "known_error": "In our tests of r²SCAN on three strongly magnetic metals, the net moment's fall with pressure was within 12% of the measured one in two of them, but three times too small in YFe₂, and in 29 crystals whose d ln m/d ln V was 1 or more, another meta-GGA found no magnetic order in half, and typically differed by a factor of two in the rest."}, "notes": ["r²SCAN can give V, Cr or Mn moments that are too large, or that the real metal lacks, and may then make it far too soft. In one test, on ten metals in which a third or more of the atoms were of those elements and had at least 1 μB, three bulk moduli were 24 to 43% below the measured ones, and the rest within 18%.", "The values leave out spin–orbit coupling.", "The remaining notes are on the crystal's structure and ground state.", "r²SCAN can give a metal moments that are too large, or that the real one lacks, and can choose the wrong order.", "r²SCAN's large moments on V made several metals' volumes over 5% too large in our tests."], "caution": "The crystal's structure or ground state is in some doubt; see the notes after the results.", "structure": {"cell": {"a": 3.792, "b": 3.898, "c": 15.797}, "sites": [["V", "2a", 0, 0, 0], ["V", "4j", 0.5, 0, 0.3717], ["Pd", "4i", 0, 0, 0.2527], ["Pt", "2c", 0.5, 0.5, 0], ["Pt", "4j", 0.5, 0, 0.1202]], "relaxed_in": "r²SCAN", "starting_structure": "a calculated one from the Alexandria database"}, "values": {"log_moment_slope_with_log_volume": 2.26, "hydrostatic_bulk_modulus_GPa": 197}, "ground_state": {"method": "r²SCAN", "program": "dft", "energy_above_hull_meV_per_atom": 57, "magnetic_order": "antiferromagnetic"}, "notes_on_the_results": {"notes": ["With 2% less and more volume (steps of 0.02 in ln V), and the shape and atoms relaxed, in the same magnetic order, the pressure changes by +4.12 and −3.74 GPa, which is a bulk modulus of 197 GPa. Each 1% of volume changes a by 0.26%, b by 0.34% and c by 0.41%.", "The integral of the spin density's size, which is 0.78 μB per atom, changes by −4.78% when squeezed and by +4.27% when stretched, so d ln m/d ln V is 2.26.", "The remaining notes are on the crystal's structure and ground state.", "In its magnetic order, a distortion strains the crystal by up to 0.3% and shifts atoms by up to 0.03 Å, which is averaged out in the structure that is given."]}, "run_times": {"this_property": ["r²SCAN relaxation in a fixed cell, 9 runs (16 atoms, 400 k-points, spin-polarised): from 90 s (2 steps) to 3.9 min (4 steps) on 16 vCPUs (Intel Xeon), summing to 22 min."]}}